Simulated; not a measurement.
{"title": "A matched pair for the selective deposition of Ru: Ru(EtCp)₂, with SiMe₃(NMe₂) as the inhibitor, on W₂N(001) and on SiOCH", "precursor": "Ru(EtCp)₂ [bis(ethylcyclopentadienyl)ruthenium]", "inhibitor": "SiMe₃(NMe₂) [(dimethylamino)trimethylsilane]", "co-reactant": "H₂ [hydrogen]", "series": ["Selective deposition: Ru(EtCp)₂ [bis(ethylcyclopentadienyl)ruthenium], after SiMe₃(NMe₂) [(dimethylamino)trimethylsilane], on two surfaces. The first is each member in turn, and the second is methylated amorphous SiO₂ (a model of SiOCH), with 2.8 Si–CH₃ and 1.4 OH per nm²"], "method": "Plane-wave PAW DFT, on periodic slabs. Learned potentials quenched any glass and proposed the poses and paths, and r²SCAN+rVV10 refined the lowest, so it gives the structures, bond lengths and charges. The other functionals' energies are single points on those structures, with hybrids only where the slab has a gap. A lower pose or path may exist, and only a few sorts of first reaction were searched. On a layer those were up to three sorts at what is left of the surface, and one attack on the inhibitor.", "known_errors": "Such calculations failed our test of whether they predict a measured selectivity. A kinetic rule, which we fixed beforehand, turned their energies into a call of growth on one surface, on the other, or with no selectivity. It was right for 22 of 50 published cases (44%), where always saying “no selectivity” is right for 25. Of the 25 selective cases it got 6 and had 3 backwards, and it called 9 of the other 25 selective. Where all the functionals agreed it was right for 19 of 38. On 24 further cases it got 11, as does that same guess. This tests the slabs, the energies and that rule together, and says nothing of any one energy's accuracy. The simpler comparisons of rates that are given here weren't tested themselves, and neither they nor the methods' agreement should be read as a forecast of whether or where a film grows. Each surface is one small, ideal patch, which is taken to stay as it is. A rate is that of the most reactive site that was found, however scarce, so a face with few such sites can seem as reactive as one with many. Steps, grain boundaries, dirt, later reactions, the precursor's decomposition in the gas and the growth of nuclei are left out, so a ratio of first steps' rates isn't a film's selectivity. This method's transition states missed our check against measurements: r²SCAN+rVV10 put 18 of 19, mostly of small molecules on silicon and metals, lower against the gas than experiments do, and was off by 0.38 eV on average (76% of their mean size, or 3.7 decades in a rate at 250 °C), and rev-vdW-DF2 by 0.30 eV (59%). A second check judged r²SCAN+rVV10's mean errors by pass marks that we fixed beforehand. Its measurements are mostly of small molecules, and its desorptions mostly of weakly bound ones, near 200 K. The 55 free-energy barriers to desorption from metals were 22% off, mostly too high, which passes, but is no better than guessing one value for all (rev-vdW-DF2 was 30% off, mostly too low, and misses). Without Au and Ag r²SCAN+rVV10's error is 32%, which would miss. The 31 on bare oxides and graphite were 18% off, which passes (rev-vdW-DF2 was 29% off, and misses). The 20 prefactors of desorption were 1.5 decades off, mostly too high, which only just passes, but is no better than guessing one value for all. The 16 free-energy barriers to a first reaction on metals were 26% off, mostly too low, which misses (rev-vdW-DF2 was 26% off, mostly too low, and misses). The 14 free-energy barriers to a layer's decomposition on metals were 51% off, mostly too high, which misses, and is no better than guessing one value for all (rev-vdW-DF2 was 50% off, and misses). The worst was four times too high, in a perfect layer that left its fragments no free site, and 3 more layers gave no value. The 10 chances that a precursor reacts at a collision were 4.2 decades off, too high in 8, which misses, and is no better than guessing one value for all (rev-vdW-DF2 was 4.0 decades off, too high in 8, and misses). About half of those references are our estimates from the dose that saturates a face, whereas the calculation is for its best site. The 12 chances that H₂ or CH₄ reacts at a collision with a metal were 1.6 decades off, too high in 12, which passes (rev-vdW-DF2 was 1.0 decades off, too high in 10, and passes). The 43 full layers' densities were 27% off, which misses. On metals the outcome was right for 42 of 43 molecules that react on heating, and 18 of 27 that leave whole, which misses. Another 5 of its slowest cases hadn't ended. No rate was checked for a precursor of Mo, Ru or Hf, on a native oxide, or for any precursor on a layer. The W₂N(001) slab isn't in its lowest form. The values here count from the slab as it was prepared, unless they say otherwise. The SiOCH slab may not be in its lowest form. ", "definitions": "Energies are electronic ones, in eV, with no zero-point term. A binding energy, a top and a reaction energy count from the surface and the molecule apart, and are negative where they lie lower. A reaction's top is its highest saddle, or what stands in for one, and its products may lie higher still. Its barrier is that top above the whole molecule's bound state, as it's given. No barrier was searched between that state and the gas or a path's start, so the desorption barrier is taken as the binding's size. A reaction's values are those of the site where its path was followed, and its product may lie lower at another. A table of the fastest reaction's rates takes each method's own fastest at each temperature. But on a layer each reaction's way in from the gas was followed too, and gives the top where it's the harder step. A layer's loss counts from the intact layer, with any co-reactant apart. It's that of one of the better-held molecules, so a weaker one may go sooner, and the last ones later. A method that has no value for it is given r²SCAN+rVV10's in the fates. Those and the uptakes are a freshly dosed layer's, before any co-reactant. A star marks what is bound to the surface, and ·H a molecule or ligand that has taken up a hydrogen.", "rates": {"about": "Rates are by transition-state theory, from each named method's energies on r²SCAN+rVV10's structures, with a value for each temperature. The spread is the range of the methods' logarithms. rev-vdW-DF2 and optB88-vdW are close kin, so their agreement shows little. Gases are ideal, with their translation, rigid rotation, symmetry number and spin. Calculated vibrations are r²SCAN+rVV10's harmonic ones, of the whole molecule and of the surface's light atoms that it engages. A small imaginary one counts as real, and any under 50 cm⁻¹ is raised to that. Estimated vibrations come from a rule of ours, which turns a gas's rigid motions into soft vibrations and is fitted to calculated ones, so their prefactors are only typical ones. On 919 calculated states, most of them outside that fit, it misses the free energy's thermal part by 12% on average (about 13-fold in a rate at 280 °C), and by far more with bulky ligands, so it's shifted to match a like calculated state where there is one. For a bulky precursor that is bonded or reacting on an insulator's layer, that shift instead comes from fits of ours to how tightly its structure is held, made on about 4,000 calculated states. With each face left out in turn, they miss those states' thermal part by 5% on average (about threefold in a rate at 250 °C). They're less sure in the most crowded states, and at a top that is no saddle. On a conductor's layer the same fits are used, and are less sure, since they were made on insulators. They're corrected there by half of their mean miss on the clean face, for that precursor or else for others. Every site is taken to cover 0.2 nm², to match the calculated one, to ignore its neighbours and to trap each molecule that strikes it while it's empty. Desorption follows from that by detailed balance. “At once” marks a constant over kT/h, about 10¹³ s⁻¹, where this theory fails and no spread is given. A reaction's rate is how fast an unreacted site is converted for good, if that were its only reaction. A product can fall back until its by-product leaves, or until a further step uses it up, which is assumed to take a second. Only the time that a site spends unreacted is counted, so a rate can exceed that step's. A layer's group that leaves as a molecule counts as lost only once it's in the gas. An H atom that splits off an arriving molecule on a metal is assumed not to return. The rate includes the wait for a molecule, so it can't exceed the collisions, and methods that all reach that limit may still differ on the barrier. Tunnelling, other conformers and a weakly bound molecule's free gliding are left out, so the spread isn't the whole error. These are single steps on an ideal face, and not rates of growth.", "celsius": [150, 250, 350], "pressures_Pa": {"precursor": 10, "inhibitor": 100, "co-reactant": 100}}, "surfaces": {"W₂N(001)": {"is": "bare tetragonal W₂N(001), of the β-Mo₂N type", "note": "This ordered crystal is a model of the cubic phase, whose N atoms are disordered.", "work_function_eV": {"r²SCAN+rVV10": 3.89}}, "SiOCH": {"is": "methylated amorphous SiO₂ (a model of SiOCH), with 2.8 Si–CH₃ and 1.4 OH per nm²", "note": "This is one patch of 1.5 nm² of one glass, whose sites differ from each other and from other patches'. It has strained small rings, and hollows about 5 Å deep. Its methyls are all on top, where a real low-k film also has them inside, and often pores.", "slab's_band_edges_from_the_vacuum_eV": {"r²SCAN+rVV10": {"highest_filled": -7.73, "lowest_empty": -1.43}, "HSE06-D3(BJ)": {"highest_filled": -8.57, "lowest_empty": -1.24}}}}, "precursor_on_the_clean_surfaces": {"W₂N(001)": {"cell": "1.46 nm², 96 atoms before the gas, 3×3 k-points and 510 eV", "doubts": ["Some of these results are doubtful; see the notes after them."], "whole_molecule": {"held_by": "1 bond between its Ru and the face's W, 8 bonds between its C and the face's W and 1 bond between its Ru and the face's N", "shortest_distances_Å": {"its Ru to the face's W": 2.4, "its C to the face's W": 2.23, "its Ru to the face's N": 2.14}, "its_most_stretched_bond": "Ru–C, by 90%", "bader_charge_of_the_bound_molecule_e": -1.88, "binding_energy_eV": {"r²SCAN+rVV10": -4.42, "rev-vdW-DF2": -3.61, "optB88-vdW": -3.62, "spread": "0.81 eV (18%)"}, "vibrations": "calculated", "desorption": {"log10_prefactor_per_second_at_250_C": 19.7, "log10_rate_constant_per_second": {"r²SCAN+rVV10": [-35.0, -24.5, -17.4], "rev-vdW-DF2": [-25.4, -16.8, -10.9], "optB88-vdW": [-25.5, -16.8, -11.0], "spread": [9.6, 7.7, 6.5]}}}, "fastest_reaction_by_r²SCAN+rVV10_at_250_C": {"equation": "Ru(EtCp)₂ → C₁₄H₁₇Ru* + H*, by C–H scission, on the face's metal atoms", "doubts": ["Some of these results are doubtful; see the notes after them."], "sort": "scission of one of its C–H bonds on the face's metal atoms", "lengths_at_its_top_Å": {"C–H, parting": 1.52}, "bader_charge_of_the_gas's_atoms_at_its_end_e": -2.36, "barrier_eV": {"r²SCAN+rVV10": 0.2, "rev-vdW-DF2": 0.2, "optB88-vdW": 0.21, "spread": "0.01 eV (5%)"}, "reaction_energy_eV": {"r²SCAN+rVV10": -4.94, "rev-vdW-DF2": -4.03, "optB88-vdW": -4.06, "spread": "0.91 eV (18%)"}, "vibrations": "calculated", "log10_prefactor_per_second_at_250_C": 13.3, "notes_on_the_results": {"doubts": ["On its path the molecule comes near its periodic image, so the values include that contact.", "Its reaction energy is that of a lower form of the product, to which no way was calculated."]}}, "log10_rate_of_the_fastest_reaction_per_site_per_second": {"r²SCAN+rVV10": [4.2, 4.1, 4.1], "rev-vdW-DF2": [4.2, 4.1, 4.1], "optB88-vdW": [4.2, 4.1, 4.1], "spread": [0.0, 0.0, 0.0]}, "other_reactions": [{"equation": "Ru(EtCp)₂ → C₁₄H₁₇Ru* + H*, by C–H scission, with the H going to the face's N", "doubts": ["Some of these results are doubtful; see the notes after them."], "r²SCAN+rVV10": {"reaction_energy_eV": -3.34}, "notes_on_the_results": {"doubts": ["At 250 °C its product mostly falls back.", "On its path the molecule comes near its periodic image, so the values include that contact."]}}], "notes_on_the_results": {"doubts": ["The bound molecule comes within 2.8 Å of its periodic image, so its energy includes that contact.", "The bound molecule has a bond far longer than in the gas (Ru–C, by 90%), so it's only loosely called whole. Its binding, and the barriers that count from it, are those of a molecule that has already opened or partly come apart."]}}, "SiOCH": {"cell": "1.45 nm², 109 atoms before the gas, 1×1 k-points and 540 eV", "whole_molecule": {"held_by": "no bond or hydrogen bond, going by distances", "shortest_distances_Å": {"its C to the face's H": 2.1}, "bader_charge_of_the_bound_molecule_e": 0.03, "binding_energy_eV": {"r²SCAN+rVV10": -0.84, "rev-vdW-DF2": -0.77, "optB88-vdW": -1.1, "HSE06-D3(BJ)": -0.97, "ωB97M-V": -0.9, "spread": "0.33 eV (39%)"}, "vibrations": "calculated", "desorption": {"log10_prefactor_per_second_at_250_C": 17.3, "log10_rate_constant_per_second": {"r²SCAN+rVV10": [8.6, 10.3, 11.4], "rev-vdW-DF2": [9.3, 10.9, 11.9], "optB88-vdW": [5.5, 7.8, 9.3], "HSE06-D3(BJ)": [7.0, 9.0, 10.3], "ωB97M-V": [7.8, 9.6, 10.8], "spread": [3.8, 3.1, 2.6]}}}, "fastest_reaction_by_r²SCAN+rVV10_at_250_C": {"equation": "O–H* + Ru(EtCp)₂ → O–Ru(EtCp)* + EtCpH", "doubts": ["Some of these results are doubtful; see the notes after them."], "sort": "exchange of its EtCp with the face's O–H", "lengths_at_its_top_Å": {"O–H, parting": 1.24, "H–C, forming": 1.35, "Ru–O, forming": 2.17}, "barrier_eV": {"r²SCAN+rVV10": 2.02, "rev-vdW-DF2": 1.98, "optB88-vdW": 1.91, "HSE06-D3(BJ)": 2.21, "ωB97M-V": 2.35, "spread": "0.44 eV (22%)"}, "reaction_energy_with_the_by_product_in_the_gas_eV": {"r²SCAN+rVV10": 1.98, "rev-vdW-DF2": 1.89, "optB88-vdW": 1.57, "HSE06-D3(BJ)": 1.96, "ωB97M-V": 2.02, "spread": "0.45 eV (23%)"}, "desorption_barrier_of_the_by_product_eV": {"r²SCAN+rVV10": 1.73, "rev-vdW-DF2": 1.62, "optB88-vdW": 1.71, "HSE06-D3(BJ)": 1.57, "ωB97M-V": 1.57, "spread": "0.16 eV (9%)"}, "vibrations": "calculated", "log10_prefactor_per_second_at_250_C": 12.2, "notes_on_the_results": {"doubts": ["A stretch of its way has no located saddle, and a higher one may lie there."]}}, "log10_rate_of_the_fastest_reaction_per_site_per_second": {"r²SCAN+rVV10": [-18.6, -14.5, -11.5], "rev-vdW-DF2": [-17.8, -13.6, -10.9], "optB88-vdW": [-13.9, -10.6, -8.3], "HSE06-D3(BJ)": [-18.7, -14.3, -11.4], "ωB97M-V": [-19.5, -15.1, -12.5], "spread": [5.6, 4.5, 4.2]}}}, "inhibitor_on_the_clean_surfaces": {"SiOCH": {"cell": "1.45 nm², 109 atoms before the gas, 1×1 k-points and 540 eV", "whole_molecule": {"held_by": "1 hydrogen bond between its N and the face's H", "shortest_distances_Å": {"its N to the face's H": 1.68}, "bader_charge_of_the_bound_molecule_e": 0.08, "binding_energy_eV": {"r²SCAN+rVV10": -0.84, "rev-vdW-DF2": -0.79, "optB88-vdW": -0.98, "HSE06-D3(BJ)": -0.88, "ωB97M-V": -0.82, "spread": "0.19 eV (23%)"}, "vibrations": "calculated", "desorption": {"log10_prefactor_per_second_at_250_C": 18.2, "log10_rate_constant_per_second": {"r²SCAN+rVV10": [9.3, 11.0, 12.2], "rev-vdW-DF2": [9.9, 11.5, 12.6], "optB88-vdW": [7.6, 9.7, 11.0], "HSE06-D3(BJ)": [8.8, 10.6, 11.8], "ωB97M-V": [9.5, 11.2, 12.3], "spread": [2.3, 1.8, 1.6]}}}, "fastest_reaction_by_r²SCAN+rVV10_at_250_C": {"equation": "O–H* + SiMe₃(NMe₂) → O–SiMe₃* + HNMe₂", "sort": "exchange of its NMe₂ with the face's O–H", "lengths_at_its_top_Å": {"O–H, parting": 1.65, "H–N, forming": 1.05, "Si–O, forming": 2.31}, "barrier_eV": {"r²SCAN+rVV10": 0.56, "rev-vdW-DF2": 0.52, "optB88-vdW": 0.49, "HSE06-D3(BJ)": 0.58, "ωB97M-V": 0.5, "spread": "0.09 eV (16%)"}, "top_eV": {"r²SCAN+rVV10": -0.28, "rev-vdW-DF2": -0.27, "optB88-vdW": -0.49, "HSE06-D3(BJ)": -0.3, "ωB97M-V": -0.32, "spread": "0.22 eV (79%)"}, "reaction_energy_with_the_by_product_in_the_gas_eV": {"r²SCAN+rVV10": -1.0, "rev-vdW-DF2": -0.93, "optB88-vdW": -1.06, "HSE06-D3(BJ)": -1.07, "ωB97M-V": -1.02, "spread": "0.14 eV (14%)"}, "desorption_barrier_of_the_by_product_eV": {"r²SCAN+rVV10": 0.41, "rev-vdW-DF2": 0.4, "optB88-vdW": 0.57, "HSE06-D3(BJ)": 0.46, "ωB97M-V": 0.45, "spread": "0.17 eV (41%)"}, "vibrations": "calculated", "log10_prefactor_per_second_at_250_C": 11.9}, "log10_rate_of_the_fastest_reaction_per_site_per_second": {"r²SCAN+rVV10": [0.6, 0.3, 0.0], "rev-vdW-DF2": [0.5, 0.2, 0.0], "optB88-vdW": [3.0, 2.2, 1.7], "HSE06-D3(BJ)": [0.8, 0.4, 0.2], "ωB97M-V": [1.1, 0.6, 0.4], "spread": [2.5, 2.0, 1.7]}}}, "inhibitor_layers": {"W₂N(001)": {"form": "a layer of SiC₅H₁₄N from SiMe₃(NMe₂), held by C–W and N–W bonds (SiMe₃(NMe₂) → SiC₅H₁₄N* + ½ H₂)", "molecules_in_the_cell": 3, "molecules_per_nm2": 2.0, "height_Å": 5.2, "bonds_to_the_face": {"C–W": {"for_each_molecule": 1.0, "mean_Å": 2.22}, "N–W": {"for_each_molecule": 1.0, "mean_Å": 2.37}}, "share_of_the_face_hidden_from_above": 0.82, "widest_opening_from_above_Å": 3.2, "widest_opening_with_one_missing_Å": 4.8, "energy_of_adding_the_first_eV": {"r²SCAN+rVV10": -2.16, "rev-vdW-DF2": -1.74, "optB88-vdW": -1.8, "spread": "0.42 eV (19%)"}, "loss_by_heat": {"equation": "C₅H₁₄NSi* → CH₂* + C₄H₁₂NSi*", "doubts": ["Only the scission of one of each molecule's Si–C bonds was searched. Its other bonds may part far sooner.", "Some of these results are doubtful; see the notes after them."], "top_eV": {"r²SCAN+rVV10": 1.33, "rev-vdW-DF2": 1.29, "optB88-vdW": 1.4, "spread": "0.11 eV (8%)"}, "reaction_energy_eV": {"r²SCAN+rVV10": 0.77, "rev-vdW-DF2": 0.75, "optB88-vdW": 0.79, "spread": "0.04 eV (5%)"}, "vibrations": "calculated and estimated", "log10_rate_of_crossing_its_top_per_molecule_per_second": {"r²SCAN+rVV10": [-2.4, 0.5, 2.6], "rev-vdW-DF2": [-2.0, 0.9, 2.9], "optB88-vdW": [-3.2, -0.1, 2.0], "spread": [1.2, 1.0, 0.9]}, "notes_on_the_results": {"doubts": ["By r²SCAN+rVV10 at 250 °C its product mostly falls back, so its rate of crossing is an upper limit on its decomposing by this path.", "Its saddle is DFT's version of a proposed path's top, and wasn't joined to the reactants and the product, so a higher one may lie on the way.", "In C₅H₁₄NSi* → CH₂* + C₄H₁₂NSi* nothing was followed to the gas. Its products were reached by no joined path, and may still lie far above their lowest places. So the molecule may decompose nearly as fast as it crosses that top."]}}}, "SiOCH": {"form": "a layer of SiC₃H₉ from SiMe₃(NMe₂), held by Si–O bonds, in place of some of the face's H (SiMe₃(NMe₂) + H* → SiC₃H₉* + C₂H₇N)", "doubts": ["Some of these results are doubtful; see the notes after them."], "molecules_in_the_cell": 1, "molecules_per_nm2": 0.7, "height_Å": 3.1, "bonds_to_the_face": {"Si–O": {"for_each_molecule": 1.0, "mean_Å": 1.65}}, "share_of_the_face_hidden_from_above": 0.2, "widest_opening_from_above_Å": 10.4, "face's_protons_left_in_the_cell": {"O–H": 1}, "energy_of_adding_the_first_eV": {"r²SCAN+rVV10": -1.0, "rev-vdW-DF2": -0.94, "optB88-vdW": -1.09, "HSE06-D3(BJ)": -1.1, "ωB97M-V": -1.03, "spread": "0.16 eV (16%)"}, "loss_by_H₂": {"equation": "C₃H₉Si* + H₂ → C₃H₁₀Si + H*", "top_eV": {"r²SCAN+rVV10": 2.55, "rev-vdW-DF2": 2.48, "optB88-vdW": 2.53, "HSE06-D3(BJ)": 2.57, "ωB97M-V": 2.67, "spread": "0.19 eV (7%)"}, "reaction_energy_with_the_by_product_in_the_gas_eV": {"r²SCAN+rVV10": 1.37, "rev-vdW-DF2": 1.31, "optB88-vdW": 1.5, "HSE06-D3(BJ)": 1.38, "ωB97M-V": 1.38, "spread": "0.19 eV (14%)"}, "vibrations": "calculated", "log10_rate_per_molecule_per_second": {"r²SCAN+rVV10": [-27.3, -21.4, -17.4], "rev-vdW-DF2": [-26.5, -20.7, -16.8], "optB88-vdW": [-27.1, -21.2, -17.2], "HSE06-D3(BJ)": [-27.5, -21.5, -17.5], "ωB97M-V": [-28.8, -22.6, -18.4], "spread": [2.3, 1.9, 1.6]}}, "notes_on_the_results": {"doubts": ["The layer that we call full hides 20% of the face, not counting the face's own groups, and has an opening 10.4 Å wide. One more molecule can be added, and only our criterion on its energy stops the layer there."]}}}, "precursor_on_a_full_layer": {"W₂N(001)": {"note": "These take the layer as given, though r²SCAN+rVV10 doesn't show it to stay at 250 or 350 °C.", "cell": "1.46 nm², with 159 atoms in the slab and its layer, 2×2 k-points and a cutoff of 510 eV", "not_searched": ["No further reaction was searched, since in the learned potential the precursor reacts freely with the face itself."], "whole_molecule": {"held_by": "no bond or hydrogen bond, going by distances", "shortest_distances_Å": {"its H to the face's W": 2.82}, "height_of_its_Ru_above_the_undisturbed_layer's_highest_heavy_atom_Å": 1.5, "bader_charge_of_the_bound_molecule_e": -0.05, "binding_energy_eV": {"r²SCAN+rVV10": -1.06, "rev-vdW-DF2": -0.91, "optB88-vdW": -1.25, "spread": "0.34 eV (32%)"}, "vibrations": "estimated", "desorption": {"log10_prefactor_per_second_at_250_C": 18.2, "log10_rate_constant_per_second": {"r²SCAN+rVV10": [6.9, 9.1, 10.6], "rev-vdW-DF2": [8.7, 10.5, 11.8], "optB88-vdW": [4.7, 7.3, 9.0], "spread": [4.0, 3.2, 2.8]}}}, "fastest_reaction_by_r²SCAN+rVV10_at_250_C": {"equation": "Ru(EtCp)₂ → C₁₄H₁₇Ru* + H*, by C–H scission, on the face's metal atoms", "doubts": ["Some of these results are doubtful; see the notes after them."], "sort": "scission of one of its C–H bonds on the face's metal atoms", "lengths_at_its_top_Å": {"C–H, parting": 1.44}, "reaction_energy_eV": {"r²SCAN+rVV10": -0.05, "rev-vdW-DF2": 0.44, "optB88-vdW": 0.21, "spread": "0.49 eV"}, "vibrations": "estimated", "log10_prefactor_per_second_at_250_C": 11.1, "notes_on_the_results": {"doubts": ["By r²SCAN+rVV10 at 250 °C its H could return within a second, so its rate holds only if that H is carried off."]}}}, "SiOCH": {"cell": "1.45 nm², with 121 atoms in the slab and its layer, 1×1 k-points and a cutoff of 540 eV", "whole_molecule": {"held_by": "no bond or hydrogen bond, going by distances", "shortest_distances_Å": {"its C to the face's H": 2.61}, "height_of_its_Ru_above_the_undisturbed_layer's_highest_heavy_atom_Å": 0.3, "bader_charge_of_the_bound_molecule_e": 0.01, "binding_energy_eV": {"r²SCAN+rVV10": -0.72, "rev-vdW-DF2": -0.67, "optB88-vdW": -0.98, "HSE06-D3(BJ)": -0.82, "ωB97M-V": -0.82, "spread": "0.31 eV (43%)"}, "vibrations": "estimated", "desorption": {"log10_prefactor_per_second_at_250_C": 18.2, "log10_rate_constant_per_second": {"r²SCAN+rVV10": [10.9, 12.4, "at once"], "rev-vdW-DF2": [11.6, 12.9, "at once"], "optB88-vdW": [7.9, 9.9, 11.2], "HSE06-D3(BJ)": [9.7, 11.4, 12.5], "ωB97M-V": [9.7, 11.4, 12.5], "spread": [3.7, 3.0, null]}}}, "fastest_reaction_by_r²SCAN+rVV10_at_250_C": {"equation": "O–H* + Ru(EtCp)₂ → O–Ru(EtCp)* + EtCpH", "sort": "exchange of its EtCp with the face's O–H", "lengths_at_its_top_Å": {"O–H, parting": 1.26, "H–C, forming": 1.35, "Ru–O, forming": 2.14}, "reaction_energy_with_the_by_product_in_the_gas_eV": {"r²SCAN+rVV10": 2.46, "rev-vdW-DF2": 2.47, "optB88-vdW": 2.09, "HSE06-D3(BJ)": 2.47, "ωB97M-V": 2.47, "spread": "0.38 eV (15%)"}, "desorption_barrier_of_the_by_product_eV": {"r²SCAN+rVV10": 1.43, "rev-vdW-DF2": 1.43, "optB88-vdW": 1.5, "HSE06-D3(BJ)": 1.28, "ωB97M-V": 1.28, "spread": "0.22 eV (15%)"}, "vibrations": "estimated", "log10_prefactor_per_second_at_250_C": 12.8}}}, "precursor_on_a_layer_with_one_molecule_missing": {"W₂N(001)": {"note": "These take the layer as given, though r²SCAN+rVV10 doesn't show it to stay at 250 or 350 °C.", "cell": "1.46 nm², with 138 atoms in the slab and its layer, 2×2 k-points and a cutoff of 510 eV", "not_searched": ["No further reaction was searched, since in the learned potential the precursor reacts freely with the face itself."], "whole_molecule": {"held_by": "bonding of its C to the face's W", "shortest_distances_Å": {"its C to the face's W": 2.27}, "height_of_its_Ru_above_the_undisturbed_layer's_highest_heavy_atom_Å": -0.9, "bader_charge_of_the_bound_molecule_e": -0.9, "binding_energy_eV": {"r²SCAN+rVV10": -1.13, "rev-vdW-DF2": -0.76, "optB88-vdW": -0.89, "spread": "0.37 eV (33%)"}, "vibrations": "estimated", "desorption": {"log10_prefactor_per_second_at_250_C": 19.5, "log10_rate_constant_per_second": {"r²SCAN+rVV10": [5.8, 8.5, 10.2], "rev-vdW-DF2": [10.2, 12.0, "at once"], "optB88-vdW": [8.7, 10.8, 12.1], "spread": [4.4, 3.5, null]}}}, "fastest_reaction_by_r²SCAN+rVV10_at_250_C": {"equation": "Ru(EtCp)₂ → C₁₄H₁₇Ru* + H*, by C–H scission, on the face's metal atoms", "doubts": ["Some of these results are doubtful; see the notes after them."], "sort": "scission of one of its C–H bonds on the face's metal atoms", "lengths_at_its_top_Å": {"C–H, parting": 1.48}, "barrier_eV": {"r²SCAN+rVV10": 0.54, "rev-vdW-DF2": 0.54, "optB88-vdW": 0.44, "spread": "0.10 eV (19%)"}, "top_eV": {"r²SCAN+rVV10": -0.59, "rev-vdW-DF2": -0.23, "optB88-vdW": -0.45, "spread": "0.36 eV (61%)"}, "reaction_energy_eV": {"r²SCAN+rVV10": -1.94, "rev-vdW-DF2": -1.44, "optB88-vdW": -1.69, "spread": "0.50 eV (26%)"}, "vibrations": "estimated", "log10_prefactor_per_second_at_250_C": 13.6, "notes_on_the_results": {"doubts": ["Its saddle wasn't followed down to the reactants and the products."]}}, "log10_rate_of_the_fastest_reaction_per_site_per_second": {"r²SCAN+rVV10": [4.2, 4.1, 3.8], "rev-vdW-DF2": [2.7, 1.8, 1.2], "optB88-vdW": [4.2, 3.7, 3.0], "spread": [1.5, 2.3, 2.6]}}, "SiOCH": "The cell holds one molecule, so this is the clean surface."}, "comparison": {"about": "These are calculated steps on ideal slabs, and no forecast of whether or where a film grows, even where the methods agree. A rule that we built on such steps called 22 of 50 published cases of selective deposition rightly (44%), where always saying “no selectivity” gets 25. What follows comes from the same states as the rates above. The precursor's uptake is how often an empty site gains it for at least a second. Where the bound molecule stays that long, every collision is assumed to count, less any that a calculated saddle before that state turns back. Otherwise it's the collisions times the chance of its likeliest reaction that leaves its central atom there. It has a range where a product can fall back or carry that atom off, or where the whole molecule, if it ignored its neighbours, would fill most sites but leaves within a second, as the further step that uses that state up takes a second or no time. Where r²SCAN+rVV10 has a by-product leave within that second, its calculated exit is the further step, and gives no range. By our own criterion the inhibitor stays where a lone molecule takes the layer's form within 100 s at 100 Pa, and then can't return to the gas within a second. A form that loses an H to a metal, or an acidic one to a bare metallic nitride's N or a metal's adsorbed O (whose hop to the metal is assumed), stays instead unless it's over 0.2 eV uphill in free energy, with that H adsorbed or gone as H₂ at 0.1 Pa, and always where we lack the H's energy. The layer is then taken to be complete, unless heat removes one of its molecules, or takes one over the top of a scission on a metal (other than a β hydrogen's), within a second, which may only thin it, and the precursor then has no rate. Nor has it where a form that wouldn't last crosses such a top, or loses one of two fragments other than H, sooner than it returns to the gas. Otherwise, where no form stays the surface is taken to be clean, though a few molecules may still break there, and where only another form does, whose layer wasn't calculated, the precursor has no rate. A layer is full by our own cut-off on what a further molecule gains, and a missing molecule's site is as it was before the inhibitor came. Further bonds, cross-links and reactions of a molecule's leftover ligands are left out, and only a few sorts of loss were searched. A form that has given off a by-product is assumed not to return, though on a hydroxylated oxide it might, by taking a neighbouring OH's proton.", "the_inhibitor's_fate": {"W₂N(001)": {"note": "These leave out a possible way of decomposing, which wasn't searched.", "r²SCAN+rVV10": ["stays", "thins or decomposes", "thins or decomposes"], "rev-vdW-DF2": ["stays", "thins or decomposes", "thins or decomposes"], "optB88-vdW": ["stays", "stays", "thins or decomposes"]}, "SiOCH": {"note": "These leave out its decomposition, which has no calculated rate.", "r²SCAN+rVV10": ["stays", "stays", "stays"], "rev-vdW-DF2": ["stays", "stays", "stays"], "optB88-vdW": ["stays", "stays", "stays"], "HSE06-D3(BJ)": ["stays", "stays", "stays"], "ωB97M-V": ["stays", "stays", "stays"]}}, "log10_of_the_precursor's_uptake_on_W₂N(001)_over_that_on_SiOCH": {"without the inhibitor": {"r²SCAN+rVV10": ["18.8 to 22.8", 18.6, 15.6], "rev-vdW-DF2": ["19.1 to 22.0", 17.8, 15.0], "optB88-vdW": ["14.4 to 18.1", 14.7, 12.4], "spread": [4.7, 3.9, 3.2]}}, "at_250_C": {"the inhibitor": "By r²SCAN+rVV10, on W₂N(001) the inhibitor thins or decomposes, and on SiOCH it stays. On W₂N(001) heat breaks up a better-held molecule of the layer in very roughly 10^-1 s (C₅H₁₄NSi* → CH₂* + C₄H₁₂NSi*, +0.8 eV), though its fragments may rejoin. What that leaves can differ from the calculated gap. On SiOCH one more molecule would still lower the free energy, by about 0.4 eV, so a real layer may be denser, and may block better. On SiOCH the layer that we call full hides only 20% of the face, not counting any groups of the face's own. On SiOCH no rate is given for the layer's loss by heat. By optB88-vdW, on W₂N(001) it stays.", "without the inhibitor": "By r²SCAN+rVV10, on W₂N(001) the precursor binds by 4.4 eV and stays, and is assumed to be taken up at every collision, which is an upper limit, as any barrier on its way in is left out. On W₂N(001) its bound state already has a bond far longer than in the gas, and so is partly reacted. On SiOCH the precursor is taken up by reacting (O–H* + Ru(EtCp)₂ → O–Ru(EtCp)* + EtCpH), at under 10^-10 s⁻¹. On SiOCH part of that reaction's way has no calculated top, so the rate may be too high. Its calculated uptake is at least tenfold faster on W₂N(001) by all 3 methods."}}, "run_times": {"about": "Measured hours of all the calculations that this pair draws on, most of which other records share. A card is a GPU.", "programs": ["dft", "dft", "PET-MAD-S 1.6.0", "dft-python", "simple-dftd3 1.7"], "r²SCAN+rVV10": {"core_hours": 3720.73, "card_hours": 0.04}, "rev-vdW-DF2": {"core_hours": 117.96}, "optB88-vdW": {"core_hours": 155.67}, "HSE06-D3(BJ)": {"core_hours": 0.42, "card_hours": 0.15}, "ωB97M-V": {"core_hours": 1.03, "card_hours": 0.32}, "searches, and other runs": {"core_hours": 664.01, "card_hours": 0.18}}}